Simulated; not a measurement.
{"formula": "LaSc4Au5", "space_group": "P4/mmm", "property": "electric field gradients and quadrupole couplings", "method": {"name": "r²SCAN", "program": "dft", "known_error": "These runs use's own PAW data, which differ from the ground state's."}, "notes": ["The gradients are for atoms at rest. Vzz is the tensor's principal value of largest size. A coupling is the size of eQVzz/h, for the isotope's tabulated quadrupole moment Q (Stone, IAEA, INDC(NDS)-0833, 2021). A site's number counts its element's sites in the structure's order.", "Spin–orbit coupling is left out, which can move the gradients at and beside Au. In our tests it moved some heavy elements' by next to nothing, and Bi's in Bi₂Se₃ by over half."], "caution": "Some of these results are doubtful; see the notes after them.", "values": {"sites": {"La": {"Vzz_1e21_V_per_m2": -17.5, "asymmetry": 0.0, "isotope": "139La", "quadrupole_coupling_size_MHz": 87.1, "highest_NQR_line_MHz": 18.7}, "Sc1": {"Vzz_1e21_V_per_m2": 1.01, "asymmetry": 0.0, "isotope": "45Sc", "quadrupole_coupling_size_MHz": 5.38, "highest_NQR_line_MHz": 1.15}, "Sc2": {"Vzz_1e21_V_per_m2": -0.12, "asymmetry": 0.0, "isotope": "45Sc", "quadrupole_coupling_size_MHz": 0.664, "highest_NQR_line_MHz": 0.142}, "Au1": {"Vzz_1e21_V_per_m2": 3.22, "asymmetry": 0.0, "Vzz_axis": "along c", "isotope": "197Au", "quadrupole_coupling_size_MHz": 42.6, "highest_NQR_line_MHz": 21.3}, "Au2": {"Vzz_1e21_V_per_m2": -9.06, "asymmetry": 0.0, "Vzz_axis": "along c (towards a neighbouring Au)", "isotope": "197Au", "quadrupole_coupling_size_MHz": 120, "highest_NQR_line_MHz": 59.9}, "Au3": {"Vzz_1e21_V_per_m2": -5.99, "asymmetry": 0.0, "Vzz_axis": "along c (towards a neighbouring Au)", "isotope": "197Au", "quadrupole_coupling_size_MHz": 79.3, "highest_NQR_line_MHz": 39.6}}}, "structure": {"cell": {"a": 3.421, "c": 17.595}, "sites": [["La", "1a", 0, 0, 0], ["Sc", "2g", 0, 0, 0.2144], ["Sc", "2g", 0, 0, 0.4049], ["Au", "1d", 0.5, 0.5, 0.5], ["Au", "2h", 0.5, 0.5, 0.1278], ["Au", "2h", 0.5, 0.5, 0.3087]], "relaxed_in": "r²SCAN", "starting_structure": "a calculated one from the Alexandria database"}, "ground_state": {"method": "r²SCAN", "program": "dft", "energy_above_hull_meV_per_atom": 23, "magnetic_order": "none"}, "notes_on_the_results": {"notes": ["By Löwdin's projections in the DFT code, Au1's d orbitals hold 9.61 electrons, and dxy + dx²−y² − (dxz + dyz)/2 − dz² is −0.01, with z along the axis of Vzz; Au2's d orbitals hold 9.58 electrons, and dxy + dx²−y² − (dxz + dyz)/2 − dz² is +0.02, with z along the axis of Vzz; Au3's d orbitals hold 9.60 electrons, and dxy + dx²−y² − (dxz + dyz)/2 − dz² is 0.00, with z along the axis of Vzz. These counts move charge from anions to cations, so they compare only between sites with like neighbours, and to about 0.03 electron. A positive imbalance makes Vzz more positive, but uneven p orbitals, which aren't counted, often outweigh it.", "The gradient at Au1, Au2 and Au3 is less sure than the known error says. Those of linear gold(I) were 11 to 38% too small, and those of square-planar gold(III) up to 1.9 mm/s off, most of all where the measured one is near zero.", "At La, Sc1 and Sc2, a coarser mesh of k-points may change the gradient by up to a quarter, or by 0.04 × 10²¹ V/m² where it is small."]}, "run_times": {"this_property": ["r²SCAN single point with electric field gradients (10 atoms, 1,944 k-points): 82 s on 4 vCPUs (Intel Xeon).", "r²SCAN single point with electric field gradients on a coarser k-mesh as a check (10 atoms, 900 k-points): 89 s on 4 vCPUs (Intel Xeon).", "r²SCAN single point (10 atoms, 400 k-points): 35 s on 4 vCPUs (AMD EPYC).", "Together these used 14 vCPU-minutes."]}}